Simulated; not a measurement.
{"formula": "LiFeO2", "space_group": "I4_1/amd", "property": "band gap", "method": {"name": "HSE06, without phonons or spin–orbit coupling", "program": "dft", "known_error": "In our tests on 44 magnetic insulators of 3d metals, HSE06 missed the measured gap, mostly an edge of absorption, by 0.7 eV on average, and was usually too wide."}, "notes": ["Whether the gap is direct is judged in the zone of the magnetic cell, which is twice as large as the crystal's primitive cell and folds its bands.", "Excitations within a partly filled d shell can absorb light far below this gap.", "The remaining notes are on the crystal's structure and ground state.", "r²SCAN+U can choose the wrong magnetic order, or give one to a crystal that really has none."], "structure": {"origin_choice": 2, "cell": {"a": 4.05, "c": 8.733}, "sites": [["Li", "4a", 0, 0.75, 0.125], ["Fe", "4b", 0, 0.25, 0.375], ["O", "8e", 0, 0.25, 0.1433]], "relaxed_in": "r²SCAN+U (U = 2.5 eV on Fe)", "starting_structure": "a calculated one from the Materials Project"}, "values": {"band_gap_eV": 3.42, "gap_type": "indirect", "least_direct_gap_eV": 3.55, "sizes_of_the_largest_moments_within_atomic_spheres_μB": {"Fe": 4.01, "O": 0.1}}, "measured": ["Measured: ordered moment 4.5 μB (tetragonal, for Fe, 77 K)."], "ground_state": {"method": "r²SCAN+U", "program": "dft", "energy_above_hull_meV_per_atom": 0, "band_gap_eV": 2.51, "magnetic_order": "antiferromagnetic"}, "run_times": {"this_property": ["HSE06 single point with band energies (16 atoms, 48 k-points, bands at 7 k-points, spin-polarised): 26 s on 16 vCPUs (AMD EPYC)."]}}